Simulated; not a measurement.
{"formula": "CuF3", "space_group": "R-3c", "property": "electric field gradients and quadrupole couplings", "method": {"name": "r²SCAN", "program": "dft", "known_error": "In our tests on 74 crystals, none a known magnet or with a U, 83 quadrupole couplings lay typically 10% from the measured ones, but small ones can be far off, and in four salts with nearly degenerate d orbitals Fe's Mössbauer splittings were mostly 1.6 to 3 times too large."}, "notes": ["The gradients are for atoms at rest. Vzz is the tensor's principal value of largest size. A coupling is the size of eQVzz/h, for the isotope's tabulated quadrupole moment Q (Stone, IAEA, INDC(NDS)-0833, 2021).", "The gradients are those of the magnetic state, whose order, uneven filling of the orbitals or slight distortion can give a site a gradient or an asymmetry that the structure's symmetry forbids. Where it makes a site's atoms differ, the largest is given. An NQR line leaves out the hyperfine field of that order, which would split it.", "The remaining notes are on the crystal's structure and ground state.", "r²SCAN can choose the wrong magnetic order, or give one to a crystal that really has none."], "caution": "The crystal's structure or ground state is in some doubt; see the notes after the results.", "values": {"sites": {"Cu": {"Vzz_1e21_V_per_m2": -0.29, "asymmetry": 0.0, "Vzz_axis": "along c", "isotope": "63Cu", "quadrupole_coupling_size_MHz": 1.53, "highest_NQR_line_MHz": 0.763}, "F": {"Vzz_1e21_V_per_m2": 20.7, "asymmetry": 0.33}}}, "structure": {"cell": {"a": 4.855, "c": 13.008}, "sites": [["Cu", "6b", 0, 0, 0], ["F", "18e", 0.3713, 0, 0.25]], "relaxed_in": "r²SCAN", "starting_structure": "a calculated one, made by putting other elements into a structure from the Materials Project or the Crystallography Open Database and relaxing it with the learned potential PET-OMat"}, "ground_state": {"method": "r²SCAN", "program": "dft", "energy_above_hull_meV_per_atom": 0, "magnetic_order": "antiferromagnetic"}, "notes_on_the_results": {"notes": ["By Löwdin's projections, Cu's d orbitals hold 8.76 electrons, and dxy + dx²−y² − (dxz + dyz)/2 − dz² is 0.00, with z along the axis of Vzz. These counts move charge from anions to cations, so they compare only between sites with like neighbours, and to about 0.03 electron. A positive imbalance makes Vzz more positive, but uneven p orbitals, which aren't counted, often outweigh it.", "The remaining notes are on the crystal's structure and ground state.", "Without a U, the gap in r²SCAN of a compound with moments on an open d shell can be several times too narrow."]}, "run_times": {"this_property": ["r²SCAN single point with electric field gradients (8 atoms, 432 k-points, spin-polarised): 22 s on 4 vCPUs (AMD EPYC).", "r²SCAN single point (8 atoms, 432 k-points, spin-polarised): 26 s on 4 vCPUs (AMD EPYC).", "Together these used 3.2 vCPU-minutes."]}}